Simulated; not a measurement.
{"formula": "SrZrCu4Al2", "space_group": "P-6m2", "property": "magnetic ground state among collinear orders", "method": {"name": "r²SCAN", "program": "dft", "known_error": "On metals with no moment on V to Ni or in an f shell in our tests, it told rightly whether a magnet has a net moment or is an antiferromagnet in 4 of 7, gave moments to 7 of 18 that have no magnetic order, and made weak magnets' moments several times too large. Its competing phases and elements may have used any of our builds. Put on one zero, their energies agreed within 0.13 meV per atom in nine of ten, but about one magnetic run in fifty ended in another state."}, "notes": ["The moments are spins alone, and a site's is that within a sphere whose radius is about 0.4 of its atom's shortest bond.", "The polarisation is averaged over about 0.1 eV.", "r²SCAN can give a metal moments that are too large, or that the real one lacks, and can choose the wrong order."], "caution": "Some of these results are doubtful; see the notes after them.", "values": {"magnetic_order": "ferromagnetic", "kind_of_order_is_decided_in_this_method": false, "net_moment_μB_per_formula_unit": 0.49, "magnetisation_T": 0.04, "site_moments_μB": {"Sr": 0.05, "Zr": 0.05}, "spin_polarisation_at_fermi_level_percent": 3, "list_of_orders": [{"order": "parallel spins", "energy_meV_per_magnetic_atom": 0}, {"order": "no moments", "energy_meV_per_magnetic_atom": 27}]}, "structure": {"cell": {"a": 4.274, "c": 9.028}, "sites": [["Sr", "1a", 0, 0, 0], ["Zr", "1d", "1/3", "2/3", 0.5], ["Cu", "2g", 0, 0, 0.348], ["Cu", "2h", "1/3", "2/3", 0.2159], ["Al", "2i", "2/3", "1/3", 0.3055]], "relaxed_in": "r²SCAN", "starting_structure": "a calculated one from the Open Quantum Materials Database"}, "ground_state": {"method": "r²SCAN", "program": "dft", "energy_above_hull_meV_per_atom": 79}, "notes_on_the_results": {"notes": ["By their coarse meshes of k-points, the list's energies can be several meV off.", "The magnetic order is undecided, since no order with opposed spins was tried. The values are for parallel spins.", "This is the lowest state found from two collinear starts. The list's distances and energies, per Zr, are from rougher runs with fewer k-points, on the structure relaxed from parallel spins. With the two compared states relaxed and with the full k-points, the best other state lies 23 meV per Zr higher. Most of the moment lies outside the spheres of the atoms that count as magnetic, so these energies aren't couplings between those atoms' spins."]}}